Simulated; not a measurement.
{"formula": "Ba3CaRe2N6", "space_group": "P-3m1", "property": "spin–orbit splittings at the band edges", "method": {"name": "r²SCAN with spin–orbit coupling", "program": "dft", "known_error": "In our tests on 11 semiconductors with no atom heavier than tellurium, r²SCAN's split-off energies were typically 5% under the measured ones (in Carrier and Wei, arXiv:cond-mat/0403409), while its gaps are usually too narrow, and its spin splittings have had only one test against measurement (Sakano et al., arXiv:1205.3005)."}, "notes": ["The bands, and so the gap, were made self-consistent with spin–orbit coupling, with no atom moved.", "The crystal has an inversion, which with time reversal keeps every level twofold, so no band's spins are split.", "The remaining notes are on the crystal's structure and ground state.", "The gap in r²SCAN is typically 20 to 30% too narrow, by our tests."], "structure": {"cell": {"a": 6.293, "c": 7.239}, "sites": [["Ba", "1a", 0, 0, 0], ["Ba", "2d", "1/3", "2/3", 0.292], ["Ca", "1b", 0, 0, 0.5], ["Re", "2d", "1/3", "2/3", 0.7604], ["N", "6i", 0.1725, 0.8275, 0.7163]], "relaxed_in": "r²SCAN", "starting_structure": "a calculated one from the Alexandria database"}, "values": {"r²SCAN_gap_without_the_coupling_eV": 1.8, "r²SCAN_gap_with_the_coupling_eV": 1.75, "valence_top_at": "A", "conduction_bottom_at": "A", "valence_spin_splitting_meV": 0, "valence_spin_splitting_coefficient_α_eV_Å": 0, "conduction_spin_splitting_meV": 0, "conduction_spin_splitting_coefficient_α_eV_Å": 0}, "ground_state": {"method": "r²SCAN", "program": "dft", "energy_above_hull_meV_per_atom": 0, "magnetic_order": "none"}, "notes_on_the_results": {"notes": ["Without the coupling, neither edge is a threefold level that lies clear of the other bands, so no split-off energy is given."]}, "run_times": {"this_property": ["r²SCAN+SOC single point with band energies (12 atoms, 4×4×4 k-mesh, with a search for the band edges over many further k-points): 8 s on 16 vCPUs (AMD EPYC)."]}}